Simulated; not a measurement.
{"formula": "Li3VF6", "space_group": "Pna2_1", "property": "refractive index and optical absorption", "method": {"name": "r²SCAN+U by independent particles, moved to HSE06's gap, without excitons, local fields, phonons or spin–orbit coupling", "program": "dft", "known_error": "We have no test on magnets, and in our tests on 54 other crystals with direct gaps over 1.2 eV, it missed the refractive index measured below the gap by 3% on average."}, "notes": ["In a magnet one shift for all transitions is crude, and those within an ion's own shell, which colour many such crystals, are missing.", "The onsets share the error of HSE06's gap. In our tests on 44 magnetic insulators of 3d metals, HSE06 missed the measured gap, mostly an edge of absorption, by 0.7 eV on average, and was usually too wide.", "The remaining notes are on the crystal's structure and ground state.", "In our tests on five chlorides and bromides, the gap in r²SCAN with a U was up to 1.5 eV too narrow. We have tested no fluoride, whose gap may be several eV too narrow.", "r²SCAN+U can choose the wrong magnetic order, or give one to a crystal that really has none."], "caution": "The crystal's structure or ground state is in some doubt; see the notes after the results.", "values": {"refractive_index_at_long_wavelengths": 1.46, "electronic_permittivity": 2.13, "refractive_index_at_589_nm": 1.47, "refractive_index_at_589_nm_by_polarisation": {"along a": 1.45, "along b": 1.47, "along c": 1.48}, "birefringence_at_long_wavelengths": 0.027, "birefringence_at_589_nm": 0.028, "abbe_number": 79, "onset_of_direct_absorption_at_1_per_μm_eV": 7.17, "onset_above_band_gap_eV": 3.49, "onset_of_direct_absorption_at_10_per_μm_eV": 7.39, "direct_absorption_at_589_nm_per_μm": 0, "efficiency_of_an_ideal_solar_cell_0.5_μm_thick_by_direct_absorption_percent": 0.1}, "structure": {"cell": {"a": 9.477, "b": 8.46, "c": 5.01}, "sites": [["Li", "4a", 0.1014, 0.0559, 0], ["Li", "4a", 0.1246, 0.6351, 0.4931], ["Li", "4a", 0.1496, 0.4473, 0.9959], ["V", "4a", 0.1288, 0.2593, 0.498], ["F", "4a", 0.0097, 0.4191, 0.6779], ["F", "4a", 0.0202, 0.0918, 0.6519], ["F", "4a", 0.0221, 0.2555, 0.1669], ["F", "4a", 0.2311, 0.4389, 0.3495], ["F", "4a", 0.241, 0.2639, 0.82], ["F", "4a", 0.2505, 0.1072, 0.3135]], "relaxed_in": "r²SCAN+U (U = 1 eV on V)", "starting_structure": "a calculated one from the Materials Cloud three-dimensional crystals database, as copied in the data set Massive Atomic Diversity"}, "ground_state": {"method": "r²SCAN+U", "program": "dft", "energy_above_hull_meV_per_atom": 0, "magnetic_order": "ferromagnetic", "kind_of_order_is_decided_in_this_method": false}, "notes_on_the_results": {"notes": ["Every transition is moved up by 1.84 eV, which makes the least direct gap 3.69 eV, as in HSE06. That is also its band gap, to within 0.02 eV.", "The transition across r²SCAN+U's least direct gap, at Γ, is forbidden or nearly so: its Kane energy 2|p|²/m is under 0.01 eV. No transition at that point up to 3.0 eV higher has a mean Kane energy of 1 eV.", "Direct absorption that is under 1 per μm, but can still matter in a thick piece, begins at the least direct gap of 3.69 eV.", "Some polarisation reaches 1 per μm at 7.14 eV, and at 7.23 eV all of them do, a spread of 0.09 eV. By axis, it is first reached at 7.14 eV along a, 7.23 eV along b and 7.19 eV along c.", "Up to 11 eV, the mean ε₂, smoothed, has peaks of 0.56 at 7.6 eV, 0.52 at 8.8 eV and 2.2 at 10.1 eV.", "The remaining notes are on the crystal's structure and ground state.", "The magnetic order is undecided, since the lowest states are too close to rank with confidence.", "The gap depends on the order: in r²SCAN+U and on the same k-points, another state, with opposed spins and no net moment, has a gap that is 0.06 eV wider."]}, "run_times": {"this_property": ["HSE06 single point with band energies (40 atoms, 24 k-points, bands at 5 k-points, spin-polarised): 5.4 min on 16 vCPUs (AMD EPYC).", "r²SCAN+U single point with independent-particle optics, 2 runs (40 atoms, 108 k-points, spin-polarised): 1.7 min (1 k-point for the optics, 73 empty bands) and 22 min (118 empty bands) on 16 vCPUs (AMD EPYC).", "Together these used 7.6 vCPU-hours."]}}